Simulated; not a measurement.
{"formula": "Sr3TeO4I2", "space_group": "Amm2", "property": "relaxed structure and formation energy", "method": {"name": "r²SCAN", "program": "our DFT code", "known_error": "On oxides and halides in our tests, it missed measured formation enthalpies by 0.07 eV per atom and volumes by 1% on average. Its competing phases and elements may have used any of our builds. Put on one zero, their energies agreed within 0.13 meV per atom in nine of ten, but about one magnetic run in fifty ended in another state."}, "notes": ["A learned potential took the relaxation's first steps, and DFT finished it. No distortion of lower symmetry was looked for, except any that an order of spins or orbitals brings, so the crystal may be unstable against one.", "The values with spin–orbit coupling rest on a further run, with no atom moved. All the others leave it out. In our tests on six compounds, our DFT code and VASP differed by 0.01 eV per atom on average in the coupling's effect on the formation energy.", "The hull is built from a list of measured and predicted phases of these elements, in the same method. Most of those were relaxed by a learned potential and then loosely by DFT, which in a few left the potential's cell as it was.", "A label such as Sr1 counts that element's sites, in the structure's order.", "Our list of phases has no other structure of this formula, so none was compared.", "The gap in r²SCAN is typically 20 to 30% too narrow, by our tests."], "values": {"formation_energy_eV_per_atom": -2.33, "energy_above_hull_meV_per_atom": 0, "cohesive_energy_eV_per_atom": 4.48, "band_gap_eV": 3.63, "gap_is_direct": false, "least_direct_gap_eV": 3.94, "density_g_per_cm3": 5.04, "volume_Å3_per_atom": 23.32, "magnetic_order": "none", "formation_energy_with_spin_orbit_eV_per_atom": -2.319, "band_gap_with_spin_orbit_eV": 3.58, "least_direct_gap_with_spin_orbit_eV": 3.77, "dimensions_of_bonding": 3, "is_polar": true, "nearest_neighbours_Å": {"Te–O": 2.0, "Sr–O": 2.44, "Sr–I": 3.5}, "neighbours": {"Sr1 and Sr3": "4 O at 2.44 to 2.46 Å and 4 I at 3.50 to 3.62 Å [SrO₄I₄ square antiprism]", "Sr2": "4 O at 2.51 Å, 4 I (2 at 3.71 and 2 at 3.82 Å) and 4 Sr (2 at 3.79 and 2 at 3.81 Å) [SrO₄I₄ square antiprism; 1 more I at 4.43 Å]", "Te": "4 O at 2.00 Å", "I1": "6 Sr (2 at 3.50, 2 at 3.53 and 2 at 3.82 Å)", "I2": "6 Sr (2 at 3.60, 2 at 3.62 and 2 at 3.71 Å)", "O": "1 Te at 2.00 Å and 3 Sr (1 at 2.44, 1 at 2.46 and 1 at 2.51 Å)"}, "shortest_distances_of_other_pairs_Å": {"Sr–Te": 3.54}, "lowest_mixture_of_other_formulas": [{"formula": "Sr3TeO6", "space_group": "P-1", "share_of_atoms": 0.667, "formation_energy_eV_per_atom": -2.558, "structure_is_from": "the Materials Project"}, {"formula": "SrI2", "space_group": "Pnma", "share_of_atoms": 0.3, "formation_energy_eV_per_atom": -1.956, "structure_is_from": "the Materials Project"}, {"formula": "Te", "share_of_atoms": 0.033}], "energy_above_that_mixture_meV_per_atom": -38}, "structure": {"cell": {"a": 5.8, "b": 5.813, "c": 13.831}, "sites": [["Sr", "2a", 0, 0, 0], ["Sr", "2a", 0, 0, 0.3239], ["Sr", "2b", 0.5, 0, 0.5026], ["Te", "2b", 0.5, 0, 0.8533], ["I", "2a", 0, 0, 0.6445], ["I", "2b", 0.5, 0, 0.1561], ["O", "8f", 0.2731, 0.2267, 0.9057]], "relaxed_in": "r²SCAN", "before_relaxation": {"source": "a calculated one, made by putting other elements into a structure from the Materials Project or the Crystallography Open Database and relaxing it with the learned potential PET-OMat", "space_group": "Amm2", "cell": {"a": 5.846, "b": 5.876, "c": 13.95}, "sites": [["Sr", "2a", 0, 0, 0], ["Sr", "2a", 0, 0, 0.3236], ["Sr", "2b", 0.5, 0, 0.5022], ["Te", "2b", 0.5, 0, 0.8537], ["I", "2a", 0, 0, 0.6457], ["I", "2b", 0.5, 0, 0.1558], ["O", "8f", 0.272, 0.2274, 0.9059]]}}, "notes_on_the_results": {"notes": ["Through its 4 I and 4 O, Sr1 shares faces with 5 Sr, edges with 2 Sr and 2 Te, and corners with 8 Sr. Through its 4 I and 4 O, Sr2 shares a face with 1 Sr, edges with 8 Sr, and corners with 8 Sr and 4 Te. Through its 4 I and 4 O, Sr3 shares faces with 4 Sr, edges with 6 Sr and 2 Te, and corners with 4 Sr. Through its 4 O, Te shares edges with 4 Sr, and corners with 4 Sr.", "The formation energy is relative to fcc Sr (ferromagnetic in r²SCAN, unlike the real metal; the moments lower that metal by about 8 meV per Sr atom), trigonal Te, solid I₂ and O₂ molecules.", "The relaxed crystal is itself among the listed phases, one from our own calculations.", "No moments survive from a start with parallel spins.", "The band gap is indirect, from a point near k = (0.5, 0.48, 0.07) to Γ. The least direct gap lies at Γ. Here k is in the reciprocal axes of the conventional cell."]}, "run_times": {"relaxation_and_ground_state": ["Our DFT code, r²SCAN single point, 3 runs (10 atoms): from 4 s (36 k-points) to 23 s (36 k-points, spin-polarised) on 4 vCPUs, summing to 40 s.", "Our DFT code, r²SCAN relaxation (10 atoms, 36 k-points, 5 steps): 15 s on 4 vCPUs (Intel Xeon Platinum 8375C).", "Our DFT code, r²SCAN single point with band energies, 3 runs (10 atoms, 36 k-points): from 8 s (bands at 10 k-points) to 28 s (bands at 64 k-points) on 4 vCPUs (Intel Xeon 6975P-C), summing to 46 s.", "Our DFT code, r²SCAN+SOC single point with band energies (10 atoms, 36 k-points, bands at 12 k-points): 23 s on 4 vCPUs (Intel Xeon 6975P-C).", "Together these used 8.3 vCPU-minutes."]}}